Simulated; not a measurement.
{"formula": "Zn2Ti3O8", "space_group": "P4_332", "property": "spin–orbit splittings at the band edges", "method": {"name": "r²SCAN with spin–orbit coupling", "program": "dft", "known_error": "In our tests on 11 semiconductors with no atom heavier than tellurium, r²SCAN's split-off energies were typically 5% under the measured ones (in Carrier and Wei, arXiv:cond-mat/0403409), while its gaps are usually too narrow, and its spin splittings have had only one test against measurement (Sakano et al., arXiv:1205.3005)."}, "notes": ["The bands, and so the gap, were made self-consistent with spin–orbit coupling, with no atom moved.", "Coordinates of k are in the reciprocal axes of the conventional cell.", "The remaining notes are on the crystal's structure and ground state.", "In a wide-gap oxide of Ti, V, Nb, Ta, Mo or W, the gap in r²SCAN is typically 0 to 15% below the measured edge of absorption, by our tests."], "caution": "The crystal's structure or ground state is in some doubt; see the notes after the results.", "structure": {"cell": {"a": 8.376}, "sites": [["Zn", "8c", 0.2566, 0.2566, 0.2566], ["Ti", "12d", 0.125, 0.3628, 0.8872], ["O", "8c", 0.3917, 0.3917, 0.3917], ["O", "24e", 0.1071, 0.1397, 0.3912]], "relaxed_in": "r²SCAN", "starting_structure": "a calculated one from the Open Quantum Materials Database"}, "values": {"r²SCAN_gap_without_the_coupling_eV": 3.13, "r²SCAN_gap_with_the_coupling_eV": 3.13, "valence_top_at": "near k = (0.06, 0.06, 0.06)", "conduction_bottom_at": "Γ", "valence_spin_splitting_meV": 6, "conduction_spin_splitting_meV": 0, "conduction_spin_splitting_coefficient_α_eV_Å": "under 0.05"}, "ground_state": {"method": "r²SCAN", "program": "dft", "energy_above_hull_meV_per_atom": 0, "magnetic_order": "none"}, "notes_on_the_results": {"notes": ["Without the coupling, neither edge is a threefold level that lies clear of the other bands, so no split-off energy is given.", "Spins at the valence edge: the band's two branches lie 5.5 meV apart. The edge lies 0.081 Å⁻¹ from Γ, where time reversal makes them meet, and 6.2 meV higher than the band there. That is more than the splitting, so the edge has been moved by something else, and no Rashba coefficient describes it.", "Spins at the conduction edge: the band's two branches lie within 1 meV of each other. Near Γ they have no splitting that is linear in k, or one with a coefficient under 0.05 eV Å.", "The remaining notes are on the crystal's structure and ground state.", "Learned potentials relaxed some other structures of this formula and put them higher, and DFT didn't calculate them, so one may still be lower."]}, "run_times": {"this_property": ["r²SCAN+SOC single point with band energies (52 atoms, 3×3×3 k-mesh, with a search for the band edges): 25 min on 16 vCPUs (AMD EPYC)."]}}